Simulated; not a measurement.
{"formula": "LiTa3Rh4Sb4", "space_group": "I-42m", "property": "spin–orbit splittings at the band edges", "method": {"name": "r²SCAN with spin–orbit coupling", "program": "dft", "known_error": "In our tests on 11 semiconductors with no atom heavier than tellurium, r²SCAN's split-off energies were typically 5% under the measured ones (in Carrier and Wei, arXiv:cond-mat/0403409), while its gaps are usually too narrow, and its spin splittings have had only one test against measurement (Sakano et al., arXiv:1205.3005)."}, "notes": ["The bands, and so the gap, were made self-consistent with spin–orbit coupling, with no atom moved.", "Coordinates of k are in the reciprocal axes of the conventional cell."], "caution": "The crystal's structure or ground state is in some doubt; see the notes after the results.", "structure": {"cell": {"a": 6.168, "c": 12.242}, "sites": [["Li", "2a", 0, 0, 0], ["Ta", "2b", 0, 0, 0.5], ["Ta", "4d", 0, 0.5, 0.25], ["Rh", "8i", 0.2343, 0.2343, 0.3688], ["Sb", "4c", 0, 0.5, 0], ["Sb", "4e", 0, 0, 0.2374]], "relaxed_in": "r²SCAN", "starting_structure": "a calculated one from the Open Quantum Materials Database"}, "values": {"r²SCAN_gap_without_the_coupling_eV": 0.82, "r²SCAN_gap_with_the_coupling_eV": 0.79, "valence_top_at": "near k = (0.51, 0.49, 0.04)", "conduction_bottom_at": "zone-boundary point k = (0, 0, 1)", "valence_spin_splitting_meV": 6, "valence_spin_splitting_coefficient_α_eV_Å": 0.19, "conduction_spin_splitting_meV": 0, "conduction_spin_splitting_coefficient_α_eV_Å": 0.09}, "ground_state": {"method": "r²SCAN", "program": "dft", "energy_above_hull_meV_per_atom": 0, "magnetic_order": "none"}, "notes_on_the_results": {"notes": ["Without the coupling, neither edge is a threefold level that lies clear of the other bands, so no split-off energy is given.", "Spins at the valence edge: the band's two branches lie 5.5 meV apart. The edge lies 0.026 Å⁻¹ from the zone-boundary point k = (0.5, 0.5, 0), where time reversal makes them meet, and 1.0 meV higher than the band there. Near that point they part by 2αk, with a linear coefficient α of 0.19 eV Å along [1 −1 0], 0.14 along [1 1 0], and next to nothing at right angles to both. The edge's offset is partly in a direction with less splitting, and parts the levels only as 0.015 Å⁻¹ would at the largest α. The spins circle round the point at right angles to k, in Rashba's pattern. Their component along any one axis makes up at most 63% of their squared length, with each direction of k weighted by its splitting squared. The points that are equivalent to it, or nearly, have other axes, and over them all the share is 50%. Rashba's pattern makes up 98% of the spins' squared length, with the same weights.", "Spins at the conduction edge: the band's two branches lie within 1 meV of each other. Near the zone-boundary point k = (0, 0, 1) they part by 2αk, with a linear coefficient α of 0.09 eV Å across [0 0 1] and next to nothing along it. The spins turn the opposite way to k as k goes round the point, in Dresselhaus's pattern. Their component along any one axis makes up at most 50% of their squared length, with each direction of k weighted by its splitting squared. Rashba's pattern makes up 0% of the spins' squared length, with the same weights.", "The remaining notes are on the crystal's structure and ground state.", "Without spin–orbit coupling, a narrow gap in r²SCAN of a compound of Sb, Te, Hg or Tl can be too wide as well as too narrow."]}, "run_times": {"this_property": ["r²SCAN+SOC single point with band energies (12 atoms, 75 k-points, with a search for the band edges over many further k-points): 55 s on 16 vCPUs (Intel Xeon)."]}}